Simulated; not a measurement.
{"material": "amorphous Sc₀.₇Si₀.₃O₁.₄₁N₀.₁₆ on Ge", "family": "amorphous insulators on silicon, germanium and other cubic channels", "design": {"channel": "Ge", "host": "Sc", "guest": "Si", "share": 0.3, "nitrogen": 0.1}, "what": "one cell of amorphous Sc₀.₇Si₀.₃O₁.₄₁N₀.₁₆", "formula": "Sc31N7O62Si13", "method": "Quenched from the melt with the learned potential PET-MAD, which also gave the vibrations, and relaxed with its cell in r²SCAN (our DFT code). The gap with vibrations is from one snapshot, so its difference from the gap at rest is noisy. A gap is at Γ. It passes over one filled level for every 20 anions, and up to as many empty ones that are spread over fewer than ten atoms. The number of empty levels that are passed over is 1 in r²SCAN, 1 in HSE06, and in dielectric-dependent PBE0 0 at rest and 0 in the snapshot. So those four gaps may not all end on the same level. With no empty level passed over in each, and the same filled ones, the gaps would be 4.08, 5.26, 6.19 and 5.81 eV. Our DFT code is version 0.2.0, and VASP is version 6.6.1, in our patched build r10. PET-MAD gives forces in two ways, as the gradient of its energy and by a quicker direct prediction, which needn't agree with it. This cell was quenched with the gradient, and the glasses in the method's own check against measurements with the direct forces. The optical permittivity is from r²SCAN in VASP.", "check_against_measurements": {"summary": "This method failed its check, against internal photoemission from one group on 12 channels and photoemission from seven groups on silicon. Between channels, a change in the insulator's conduction edge over the channel's valence edge was 0.68 eV off (root mean square), where 0.5 was allowed and predicting no change gives 0.70. A change of insulator was 0.69 eV off for electrons, against 0.64, and 0.87 for holes, against 0.92. Without silica, both were about twice as far off as predicting no change. Against internal photoemission, the conduction edges of insulators other than silica lay 0.5 eV too low on silicon, on average, and 0.5 eV too high on germanium. Barriers for holes were 0.7 eV too high on average, and Al₂O₃'s and HfO₂'s on silicon 0.9 to 2.3 eV too high. Nine of the alloy channels weren't compared, SiGe among them. The channel's gap, which the barrier for electrons subtracts, is unchecked, as are the density, the permittivity and the bonds.", "properties": {}}, "caveats": ["By our own rule, a cell is partly crystallised if its cations' strongest Bragg peak is over half a perfect crystal's. Glassy ones have 0.15 to 0.4 of it, and some lie between.", "The hybrid's gaps of these glasses can miss those of real films by about 2 eV either way. Silica's is 9.9 eV against a measured 8.9 (Afanas'ev and Stesmans, 2000)."], "quench_ps": 14.1, "partly_crystallised": false, "density_g_cm3": 3.356, "optical_permittivity_zz": 3.751, "gap_ev": {"r2scan": 4.257, "hse06": 5.341, "dielectric_dependent_pbe0": 6.194, "dielectric_dependent_pbe0_with_vibrations": 5.813}, "cations": {"Sc": {"anions_around": 5.677, "median_bond_angstrom": 2.114}, "Si": {"anions_around": 4.0, "median_bond_angstrom": 1.645}}, "largest_force_left_ev_angstrom": 0.036, "structure_from_learned_potential": {"lattice_angstrom": [[11.27, 0.0, 0.0], [0.0, 11.27, 0.0], [0.0, 0.0, 11.27]], "sites_fractional": [["O", 0.6693, 0.7652, 0.2543], ["O", 0.3479, 0.1009, 0.7467], ["Si", 0.9879, 0.3542, 0.948], ["Sc", 0.4589, 0.8038, 0.9996], ["Sc", 0.1628, 0.9069, 0.4076], ["O", 0.2281, 0.4682, 0.2304], ["N", 0.1073, 0.4269, 0.0083], ["Sc", 0.0632, 0.0697, 0.9434], ["Sc", 0.3836, 0.1884, 0.3655], ["O", 0.3044, 0.0401, 0.3083], ["Sc", 0.9293, 0.3834, 0.6518], ["O", 0.5571, 0.6443, 0.0128], ["O", 0.2644, 0.6633, 0.3395], ["Sc", 0.3784, 0.1181, 0.9345], ["Sc", 0.7025, 0.0141, 0.9462], ["Sc", 0.4811, 0.1397, 0.624], ["Si", 0.1207, 0.439, 0.5103], ["O", 0.9678, 0.215, 0.9496], ["Sc", 0.391, 0.6923, 0.4813], ["O", 0.7946, 0.0002, 0.6445], ["O", 0.7051, 0.934, 0.4151], ["O", 0.5572, 0.7453, 0.4794], ["Si", 0.505, 0.5113, 0.9908], ["Sc", 0.5233, 0.3971, 0.2441], ["O", 0.0975, 0.6578, 0.8744], ["O", 0.7507, 0.0822, 0.1055], ["O", 0.2596, 0.4593, 0.4671], ["Sc", 0.6457, 0.6132, 0.3768], ["O", 0.4235, 0.4757, 0.1023], ["O", 0.8455, 0.5526, 0.62], ["O", 0.9891, 0.8744, 0.6829], ["O", 0.872, 0.8928, 0.2508], ["Si", 0.8551, 0.9008, 0.7331], ["O", 0.0038, 0.3923, 0.8056], ["O", 0.8485, 0.9459, 0.8658], ["Si", 0.6207, 0.1449, 0.135], ["Sc", 0.6507, 0.1403, 0.4019], ["N", 0.4212, 0.5149, 0.8581], ["O", 0.2566, 0.3656, 0.7436], ["O", 0.7479, 0.3886, 0.7188], ["O", 0.6587, 0.1734, 0.5818], ["O", 0.8707, 0.4338, 0.9873], ["Sc", 0.6494, 0.8669, 0.5725], ["Si", 0.4799, 0.6124, 0.7536], ["O", 0.0416, 0.4887, 0.3973], ["O", 0.0561, 0.7627, 0.4533], ["N", 0.4982, 0.3194, 0.7197], ["O", 0.7127, 0.149, 0.8076], ["Si", 0.7729, 0.831, 0.3358], ["Sc", 0.0507, 0.3854, 0.2321], ["O", 0.6244, 0.5891, 0.7382], ["O", 0.0513, 0.0667, 0.3449], ["Si", 0.7633, 0.14, 0.6721], ["O", 0.0066, 0.0349, 0.1103], ["O", 0.0995, 0.0765, 0.7654], ["O", 0.6352, 0.8657, 0.0065], ["O", 0.3327, 0.856, 0.453], ["Sc", 0.7028, 0.7255, 0.0841], ["Sc", 0.8949, 0.1032, 0.2325], ["O", 0.3679, 0.2995, 0.934], ["Sc", 0.9923, 0.8532, 0.1166], ["N", 0.2121, 0.8522, 0.757], ["O", 0.5587, 0.1404, 0.0036], ["Sc", 0.9876, 0.5858, 0.0393], ["O", 0.4904, 0.0647, 0.4547], ["O", 0.5384, 0.9629, 0.6652], ["O", 0.6162, 0.4191, 0.978], ["O", 0.1605, 0.2515, 0.2072], ["O", 0.6386, 0.493, 0.5266], ["O", 0.8718, 0.7255, 0.0438], ["O", 0.2249, 0.1043, 0.0172], ["Sc", 0.2506, 0.7498, 0.1742], ["Sc", 0.4665, 0.4113, 0.5295], ["Sc", 0.2115, 0.2044, 0.6556], ["Sc", 0.1689, 0.0768, 0.1948], ["O", 0.4138, 0.5819, 0.628], ["O", 0.787, 0.7866, 0.6773], ["Sc", 0.9892, 0.647, 0.3216], ["Si", 0.3024, 0.5236, 0.3379], ["O", 0.2759, 0.7557, 0.986], ["Sc", 0.7878, 0.4014, 0.1461], ["O", 0.4128, 0.8279, 0.1764], ["Sc", 0.3927, 0.9091, 0.7518], ["O", 0.0732, 0.6894, 0.1603], ["O", 0.5592, 0.0718, 0.2424], ["O", 0.0785, 0.8784, 0.9548], ["Sc", 0.9858, 0.1433, 0.4891], ["Si", 0.3884, 0.3705, 0.8083], ["O", 0.3978, 0.2718, 0.2092], ["Sc", 0.6393, 0.3137, 0.8376], ["O", 0.5351, 0.2943, 0.4057], ["N", 0.4509, 0.5274, 0.3701], ["Si", 0.7094, 0.5115, 0.6506], ["O", 0.8306, 0.1478, 0.3966], ["O", 0.6549, 0.2743, 0.1883], ["O", 0.9081, 0.2831, 0.2064], ["O", 0.0844, 0.5202, 0.6266], ["Sc", 0.1459, 0.498, 0.8104], ["O", 0.9244, 0.5209, 0.1985], ["O", 0.3418, 0.2345, 0.5382], ["O", 0.4267, 0.9523, 0.9149], ["Sc", 0.4457, 0.9339, 0.3249], ["Sc", 0.9262, 0.7094, 0.57], ["Sc", 0.2779, 0.3479, 0.0983], ["O", 0.672, 0.5102, 0.233], ["O", 0.4615, 0.7471, 0.7975], ["O", 0.8857, 0.2061, 0.6422], ["Si", 0.1175, 0.9506, 0.6948], ["O", 0.1364, 0.0126, 0.5625], ["N", 0.8233, 0.7091, 0.4149], ["N", 0.0783, 0.2977, 0.5438], ["O", 0.1535, 0.8853, 0.2243], ["Si", 0.169, 0.7859, 0.8892]]}, "structure_after_r2scan": {"lattice_angstrom": [[11.208, 0.04, -0.286], [0.04, 11.288, -0.018], [-0.286, -0.018, 11.149]], "sites_fractional": [["O", 0.659, 0.7565, 0.2528], ["O", 0.353, 0.1027, 0.7577], ["Si", 0.9849, 0.3515, 0.9416], ["Sc", 0.461, 0.8026, 0.0184], ["Sc", 0.1517, 0.9042, 0.4106], ["O", 0.2364, 0.4728, 0.2236], ["N", 0.0972, 0.4119, 0.0295], ["Sc", 0.0523, 0.0682, 0.9412], ["Sc", 0.3254, 0.2227, 0.3549], ["O", 0.3037, 0.0543, 0.3129], ["Sc", 0.9349, 0.3871, 0.6464], ["O", 0.5679, 0.6443, 0.0253], ["O", 0.2561, 0.6601, 0.3523], ["Sc", 0.3688, 0.1196, 0.945], ["Sc", 0.6897, 0.0159, 0.9338], ["Sc", 0.4868, 0.1377, 0.6305], ["Si", 0.1225, 0.4294, 0.4973], ["O", 0.9598, 0.214, 0.9292], ["Sc", 0.3933, 0.7031, 0.4846], ["O", 0.796, 0.0146, 0.6433], ["O", 0.7479, 0.9212, 0.4137], ["O", 0.5551, 0.7627, 0.4735], ["Si", 0.5129, 0.5135, 0.0], ["Sc", 0.5218, 0.3893, 0.2485], ["O", 0.1045, 0.6536, 0.8677], ["O", 0.7463, 0.0764, 0.1024], ["O", 0.2651, 0.4359, 0.458], ["Sc", 0.6383, 0.6125, 0.3737], ["O", 0.4263, 0.4759, 0.1033], ["O", 0.8552, 0.5636, 0.6371], ["O", 0.9851, 0.8761, 0.6888], ["O", 0.8722, 0.8241, 0.2292], ["Si", 0.8496, 0.9068, 0.7305], ["O", 0.018, 0.4001, 0.804], ["O", 0.8435, 0.9507, 0.8659], ["Si", 0.6168, 0.1355, 0.1378], ["Sc", 0.6419, 0.1547, 0.3972], ["N", 0.4323, 0.5147, 0.8608], ["O", 0.264, 0.369, 0.7327], ["O", 0.7581, 0.3934, 0.7173], ["O", 0.6596, 0.1914, 0.5809], ["O", 0.8626, 0.4274, 0.969], ["Sc", 0.6401, 0.8992, 0.5576], ["Si", 0.4874, 0.6162, 0.761], ["O", 0.0473, 0.4875, 0.3822], ["O", 0.046, 0.7669, 0.4505], ["N", 0.5041, 0.3221, 0.7219], ["O", 0.718, 0.1637, 0.8098], ["Si", 0.7753, 0.8076, 0.3334], ["Sc", 0.0541, 0.3892, 0.2169], ["O", 0.6328, 0.5895, 0.7509], ["O", 0.0375, 0.0611, 0.3426], ["Si", 0.7664, 0.154, 0.6742], ["O", 0.9941, 0.0303, 0.107], ["O", 0.1066, 0.0723, 0.7702], ["O", 0.6353, 0.869, 0.0061], ["O", 0.3254, 0.8633, 0.4576], ["Sc", 0.721, 0.7367, 0.0827], ["Sc", 0.8874, 0.1172, 0.2263], ["O", 0.3639, 0.3024, 0.9315], ["Sc", 0.9935, 0.8465, 0.1013], ["N", 0.2172, 0.8471, 0.7555], ["O", 0.5518, 0.1385, 0.0039], ["Sc", 0.9833, 0.5839, 0.0233], ["O", 0.5324, 0.0309, 0.4724], ["O", 0.5526, 0.9747, 0.7012], ["O", 0.6237, 0.4171, 0.9961], ["O", 0.1706, 0.2509, 0.2468], ["O", 0.6439, 0.5019, 0.5331], ["O", 0.876, 0.7246, 0.0082], ["O", 0.2115, 0.1192, 0.0265], ["Sc", 0.2485, 0.7434, 0.1789], ["Sc", 0.4791, 0.4201, 0.5357], ["Sc", 0.2137, 0.1955, 0.6586], ["Sc", 0.1587, 0.0741, 0.1977], ["O", 0.4194, 0.5881, 0.6305], ["O", 0.7778, 0.7988, 0.6653], ["Sc", 0.98, 0.6499, 0.3119], ["Si", 0.3036, 0.524, 0.3416], ["O", 0.2803, 0.7476, 0.9919], ["Sc", 0.7798, 0.4043, 0.1372], ["O", 0.409, 0.8236, 0.1908], ["Sc", 0.3986, 0.9126, 0.7654], ["O", 0.0741, 0.684, 0.1494], ["O", 0.5602, 0.0594, 0.243], ["O", 0.0863, 0.8774, 0.9495], ["Sc", 0.9768, 0.1395, 0.49], ["Si", 0.3946, 0.3719, 0.8082], ["O", 0.398, 0.265, 0.1974], ["Sc", 0.6553, 0.3293, 0.8405], ["O", 0.5097, 0.292, 0.4111], ["N", 0.4526, 0.532, 0.3741], ["Si", 0.7194, 0.522, 0.6594], ["O", 0.8233, 0.1587, 0.391], ["O", 0.6545, 0.2604, 0.2043], ["O", 0.9101, 0.2861, 0.1898], ["O", 0.0927, 0.5172, 0.6117], ["Sc", 0.1559, 0.5062, 0.7832], ["O", 0.9122, 0.5272, 0.1823], ["O", 0.3342, 0.1975, 0.5397], ["O", 0.4096, 0.95, 0.9353], ["Sc", 0.4413, 0.9422, 0.3316], ["Sc", 0.9178, 0.7178, 0.5671], ["Sc", 0.28, 0.3519, 0.0911], ["O", 0.6698, 0.4936, 0.2458], ["O", 0.4658, 0.7487, 0.8073], ["O", 0.8912, 0.2135, 0.6451], ["Si", 0.1166, 0.9465, 0.6979], ["O", 0.127, 0.0088, 0.5648], ["N", 0.8208, 0.6831, 0.4119], ["N", 0.0764, 0.2939, 0.5384], ["O", 0.1531, 0.8844, 0.2235], ["Si", 0.1754, 0.7822, 0.8875]]}, "run_times": ["r²SCAN and HSE06 on the channel's crystal in our DFT code (8 atoms): 44 s on 16 vCPUs (Intel Xeon).", "melt and quench of the insulator on the channel with PET-MAD, 10 runs (242 atoms): 646 to 1,311 s each on 16 vCPUs (AMD EPYC, Intel Xeon).", "r²SCAN relaxation of the stack in our DFT code, 10 runs (242 atoms): 276 to 660 s each on 16 vCPUs (Intel Xeon).", "melt, quench and vibrations of the glass with PET-MAD, on its energy's gradient, 6 runs (113 atoms): 3,252 to 3,648 s each on 4 vCPUs (AMD EPYC).", "r²SCAN relaxation of the glass in our DFT code, 6 runs (113 atoms): 219 to 878 s each on 16 vCPUs (AMD EPYC, Intel Xeon).", "levels of the glass in our DFT code, once with HSE06 and twice with dielectric-dependent PBE0, 6 runs (113 atoms): 248 to 478 s each on 16 vCPUs (AMD EPYC, Intel Xeon)."]}